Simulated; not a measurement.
{"formula": "LaRuIrGa2", "space_group": "I-4m2", "property": "relaxed structure and formation energy", "method": {"name": "r²SCAN", "program": "dft", "known_error": "On alloys and other crystals with few anions or none in our tests, it missed measured formation enthalpies by 0.05 eV per atom and volumes by 1.5% on average. Its competing phases and elements may have used any of our builds. Put on one zero, their energies agreed within 0.13 meV per atom in nine of ten, but about one magnetic run in fifty ended in another state."}, "notes": ["A learned potential took the relaxation's first steps, and DFT finished it. No distortion of lower symmetry was looked for, except any that an order of spins or orbitals brings, so the crystal may be unstable against one.", "The values with spin–orbit coupling rest on a further run, with no atom moved. All the others leave it out.", "The hull is built from a list of measured and predicted phases of these elements, in the same method. Most of those were relaxed by a learned potential and then loosely by DFT, which in a few left the potential's cell as it was.", "In our tests the cohesive energies of 22 transition metals missed by 0.4 eV per atom on average, and a compound carries its elements' errors in proportion.", "The states at the Fermi level are averaged over about 0.1 eV.", "The formation energy is relative to double hcp La, hcp Ru, fcc Ir and α-Ga.", "Our list of phases has no other structure of this formula, so none was compared."], "values": {"formation_energy_eV_per_atom": -0.68, "energy_above_hull_meV_per_atom": 0, "cohesive_energy_eV_per_atom": 5.29, "band_gap_eV": 0.0, "states_at_fermi_level_per_eV_per_atom": 0.32, "unenhanced_sommerfeld_coefficient_mJ_per_K2_per_mol_of_atoms": 0.76, "density_g_per_cm3": 10.08, "volume_Å3_per_atom": 18.83, "magnetic_order": "none", "formation_energy_with_spin_orbit_eV_per_atom": -0.672, "band_gap_with_spin_orbit_eV": 0.0, "states_at_fermi_level_with_spin_orbit_per_eV_per_atom": 0.32, "dimensions_of_bonding": 3, "is_polar": false, "nearest_neighbours_Å": {"Ir–Ga": 2.47, "Ru–Ga": 2.47, "La–Ru": 3.27}, "neighbours": {"La": "4 Ru at 3.27 Å, 4 Ir at 3.27 Å and 10 Ga (8 at 3.38 and 2 at 3.53 Å)", "Ru": "4 Ga at 2.47 Å, 4 Ir at 3.12 Å and 4 La at 3.27 Å", "Ir": "4 Ga at 2.47 Å, 4 Ru at 3.12 Å and 4 La at 3.27 Å", "Ga": "2 Ru at 2.47 Å, 2 Ir at 2.47 Å, 1 Ga at 2.61 Å and 5 La (4 at 3.38 and 1 at 3.53 Å)"}, "lowest_mixture_of_other_formulas": [{"formula": "La2Ir3Ga5", "space_group": "Ibam", "share_of_atoms": 0.667, "formation_energy_eV_per_atom": -0.831, "structure_is_from": "Alexandria"}, {"formula": "LaRuGa", "space_group": "P4/nmm", "share_of_atoms": 0.2, "formation_energy_eV_per_atom": -0.601, "structure_is_by_analogy": true}, {"formula": "Ru", "share_of_atoms": 0.133}], "energy_above_that_mixture_meV_per_atom": -6}, "structure": {"cell": {"a": 4.413, "c": 9.67}, "sites": [["La", "2a", 0, 0, 0], ["Ru", "2c", 0, 0.5, 0.25], ["Ir", "2d", 0, 0.5, 0.75], ["Ga", "4e", 0, 0, 0.3652]], "relaxed_in": "r²SCAN", "before_relaxation": {"source": "a calculated one from the Alexandria database", "space_group": "I-4m2", "cell": {"a": 4.434, "c": 9.756}, "sites": [["La", "2a", 0, 0, 0], ["Ru", "2c", 0, 0.5, 0.25], ["Ir", "2d", 0, 0.5, 0.75], ["Ga", "4e", 0, 0, 0.3667]]}}, "notes_on_the_results": {"notes": ["The relaxed crystal is itself among the listed phases, one from Alexandria.", "No lower state came from starting with parallel or opposed spins."]}, "run_times": {"relaxation_and_ground_state": ["The learned potential PET-MAD, first guess at the structure, which DFT may not use (5 atoms): 14 s on 4 vCPUs (AMD EPYC).", "r²SCAN single point, 11 runs: from 7 s (5 atoms, 400 k-points, light settings) to 36 s (10 atoms, 216 k-points, spin-polarised, light settings) on 4 vCPUs (AMD EPYC), summing to 2.5 min.", "r²SCAN single point (10 atoms, 256 k-points, spin-polarised, light settings): 19 s on 16 vCPUs (AMD EPYC).", "r²SCAN relaxation (5 atoms, 400 k-points, 4 steps): 14 s on 4 vCPUs (AMD EPYC).", "r²SCAN single point with band energies (5 atoms, 512 k-points, bands at 210 k-points): 23 s on 4 vCPUs (AMD EPYC).", "r²SCAN single point with density of states (5 atoms, 243 k-points, 1,944-point k-mesh for the density of states): 14 s on 4 vCPUs (AMD EPYC).", "r²SCAN+SOC single point with density of states (5 atoms, 243 k-points, 1,944-point k-mesh for the density of states): 16 s on 16 vCPUs (AMD EPYC).", "Together these used 24 vCPU-minutes."]}}